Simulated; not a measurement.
{"formula": "Al2Ti7O15", "space_group": "C2/m", "property": "phonon spectrum", "method": {"name": "harmonic phonons by finite displacements in r²SCAN+U", "program": "Our DFT code for the forces and phonopy 4.13 for the interpolation, with our own scripts for the force constants and sums", "known_error": "In our tests of r²SCAN, 11 of 136 crystals with a measured structure had an imaginary mode, and in 7 crystals whose lowest mode was at 20i to 73i cm⁻¹, VASP's lay within 9 cm⁻¹ of it."}, "notes": ["The force constants are from frozen waves at 12 distinct wavevectors, on a superlattice that is at least 17 Å across.", "The electrons are smeared by 0.15 eV, which weakens any anomaly that comes from the Fermi surface.", "The zone's boundary is listed only where a wave doubles the cell.", "r²SCAN can invent an imaginary mode in a magnetic metal: in our test it gave a stable ferromagnet (hcp Co) a large one, in two programs.", "The k-points can move a metal's low modes far: in our tests a denser mesh raised one by half in one metal, and made a large imaginary one real in another.", "The spectrum is that of this magnetic state, and weak moments that the real metal lacks could hide an instability.", "The dispersion's lines are in the reciprocal axes of the conventional cell, and run from Γ up to the wave that doubles the primitive cell. A point with * is interpolated, which is least sure for the lowest branches, and can make a real mode imaginary.", "A negative frequency is an imaginary one.", "Wavevectors q are in the reciprocal axes of the conventional cell.", "The remaining notes are on the crystal's structure and ground state.", "r²SCAN+U can choose the wrong magnetic order, or give one to a crystal that really has none.", "A U can give moments to a compound with one d electron that really has none, as it does the metal SrVO₃, and VO₂, whose ions really pair."], "caution": "Some of these results are doubtful; see the notes after them.", "structure": {"cell": {"a": 18.06, "b": 2.984, "c": 9.484, "beta": 98.8}, "sites": [["Al", "4i", 0.1586, 0, 0.723], ["Ti", "2a", 0, 0, 0], ["Ti", "4i", 0.1884, 0, 0.3843], ["Ti", "4i", 0.3219, 0, 0.9525], ["Ti", "4i", 0.4907, 0, 0.6511], ["O", "2c", 0, 0, 0.5], ["O", "4i", 0.0074, 0, 0.2121], ["O", "4i", 0.1878, 0, 0.1869], ["O", "4i", 0.2003, 0, 0.9072], ["O", "4i", 0.2259, 0, 0.6017], ["O", "4i", 0.3829, 0, 0.6076], ["O", "4i", 0.3924, 0, 0.3047], ["O", "4i", 0.4255, 0, 0.9907]], "relaxed_in": "r²SCAN+U (U = 1.4 eV on Ti)", "starting_structure": "a measured one from the Crystallography Open Database"}, "values": {"has_imaginary_modes": null, "most_imaginary_frequency_cm-1": null, "most_imaginary_at": null, "highest_frequency_cm-1": null, "optical_frequencies_at_gamma_cm-1": null, "frequencies_at_zone_boundary_cm-1": null, "dispersion_cm-1": null, "density_of_states": null, "mean_frequency_cm-1": null, "zero_point_energy_meV_per_atom": null, "vibrational_entropy_J_per_K_mol_atoms": null, "isochoric_heat_capacity_J_per_K_mol_atoms": null}, "ground_state": {"method": "r²SCAN+U", "program": "our DFT code", "energy_above_hull_meV_per_atom": 13, "magnetic_order": "antiferromagnetic", "kind_of_order_is_decided_in_this_method": false}, "notes_on_the_results": {"notes": ["The imaginary modes weren't calculated again with more k-points, although too few can make one where the bands are steep.", "There are imaginary modes at 6 of the 12 wavevectors that were calculated. The lowest calculated mode is 1235i cm⁻¹ at q = (1/2, 1/2, 1/2). It has 93% of its kinetic energy on O, and moves the atoms mostly along b. O moves furthest. So the crystal, as calculated, would distort at 0 K. But the noise in the force constants is put at 0.97 eV/Å², far above the usual. With a Hubbard U that can mean that the slightest shifts rearrange the electrons, so that the forces aren't proportional to them. The size of that frequency then means little.", "The sums over the modes don't count as values, since they need every mode to be real. With every imaginary mode, which is 5.6% of all, taken as a real one of the same size, the sums over the zone give a mean frequency of 390 cm⁻¹, a zero-point energy of 72.5 meV per atom, and at 298 K an entropy of 16.1 and a heat capacity of 18.4 J/(K·mol of atoms).", "With a Hubbard U, so large an imaginary mode, beside unusually noisy force constants, probably means that the electrons' calculated state is itself unstable, or nearly so, to an order of charges or orbitals that its cell or symmetry leaves out. It then doesn't show that the real crystal distorts. So none of its frequencies counts as a value.", "It's calculated as a metal, without LO–TO splitting, so if the real crystal has a gap, the top of each band of modes may be too low.", "The forces are those of its calculated antiferromagnetic order at 0 K.", "The remaining notes are on the crystal's structure and ground state.", "The magnetic order is undecided, since the lowest states are too close to rank with confidence.", "The crystal comes out as a metal with its U, which suits insulators: a U favours moments, and an order of charges or orbitals that would open a gap can be missed."]}, "run_times": {"this_property": ["Our DFT code, r²SCAN+U single point, 258 runs (spin-polarised): from 2.0 min (48 atoms, 72 k-points) to 27 min (144 atoms, 24 k-points) on 16 vCPUs, summing to 24 h.", "Our DFT code, r²SCAN+U single point, 109 runs (288 atoms, 12 k-points, spin-polarised): 7.5 to 18 min each on 32 vCPUs (AMD EPYC), summing to 23 h.", "phonopy, phonon spectrum and thermal properties from given force constants (24 atoms): 4 s on 4 vCPUs (AMD EPYC).", "phonopy, phonon density of states from given force constants (24 atoms): 2 s on 4 vCPUs (AMD EPYC).", "phonopy, phonon dispersion from given force constants (24 atoms): 2 s on 4 vCPUs (AMD EPYC).", "Together these used 1116 vCPU-hours."]}}